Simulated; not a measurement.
{"formula": "Cu2BeGeSe4", "space_group": "I-42m", "property": "band gap", "method": {"name": "HSE06, without phonons or spin–orbit coupling, but for the values that name the coupling", "program": "dft", "known_error": "In our tests on 80 compounds of Cu or Ag, HSE06 missed the measured gap by 0.35 eV on average, and was usually too narrow."}, "notes": ["The change that spin–orbit coupling makes to the gap is from HSE06 made self-consistent with it.", "Coordinates of k are in the reciprocal axes of the conventional cell.", "The remaining notes are on the crystal's structure and ground state.", "r²SCAN puts Cu's and Ag's filled d levels too high, so such a compound's gap is typically 0.6 to 1.1 eV too narrow, and can close."], "values": {"band_gap_eV": 0.71, "gap_type": "indirect", "valence_top_at": "Γ", "conduction_bottom_at": "zone-boundary point k = (0.5, 0.5, 0)", "least_direct_gap_eV": 0.78, "least_direct_gap_at": "Γ", "band_gap_with_spin_orbit_eV": 0.63, "least_direct_gap_with_spin_orbit_eV": 0.69}, "structure": {"cell": {"a": 5.382, "c": 11.213}, "sites": [["Cu", "4d", 0, 0.5, 0.25], ["Be", "2a", 0, 0, 0], ["Ge", "2b", 0, 0, 0.5], ["Se", "8i", 0.238, 0.238, 0.1225]], "relaxed_in": "r²SCAN", "starting_structure": "a calculated one, made by putting other elements into a structure from the Materials Project or the Crystallography Open Database and relaxing it with the learned potential PET-OMat"}, "ground_state": {"method": "r²SCAN", "program": "dft", "energy_above_hull_meV_per_atom": 36, "band_gap_eV": 0.0, "magnetic_order": "none"}, "notes_on_the_results": {"notes": ["The structure was relaxed as a metal's, since r²SCAN leaves it no gap."]}, "run_times": {"this_property": ["HSE06 single point with band energies, 2 runs (8 atoms, 5×5×5 k-mesh): 31 s (bands at 3 k-points) and 32 s (bands at 2 k-points) on 16 vCPUs (AMD EPYC).", "HSE06 single point (8 atoms, 5×5×5 k-mesh): 31 s on 16 vCPUs (AMD EPYC).", "r²SCAN+SOC single point with band energies (8 atoms, 144 k-points, with a search for the band edges over many further k-points): 14 s on 16 vCPUs (AMD EPYC).", "HSE06+SOC single point with band energies, 2 runs (8 atoms, 5×5×5 k-mesh): 6.2 min (bands at 1 k-point) and 7.0 min (bands at 3 k-points) on 32 vCPUs (Intel Xeon).", "Together these used 7.5 vCPU-hours."]}}